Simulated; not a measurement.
{"formula": "Sr3Sc2MoO9", "space_group": "C2/m", "property": "electronic permittivity and Born charges", "method": {"name": "HSE06 perturbation theory, with the ions held, on the structure from r²SCAN", "program": "dft", "known_error": "In our tests of HSE06 on 19 crystals without moments, the electronic permittivity was typically 2% from the measured one, and at worst 35% too low."}, "notes": ["The indices and the reflectance, at normal incidence, hold well below the gap and above the vibrations, and the polarisability is by Clausius and Mossotti's relation. A single permittivity is a mean over directions, and the single index and the reflectance follow from the mean electronic permittivity. The principal indices are listed lowest first, and the birefringence is their spread.", "Tensors have x along a and y in the plane of a and b, and a Born tensor is that of the atom at its site's listed position, with a row for each direction of the field. An element's sites are numbered in the structure's order.", "The remaining notes are on the crystal's structure and ground state.", "The gap in r²SCAN is typically 20 to 30% too narrow, by our tests."], "caution": "Some of these results are doubtful; see the notes after them.", "structure": {"cell": {"a": 17.886, "b": 8.141, "c": 5.652, "beta": 108.36}, "sites": [["Sr", "4g", 0, 0.2378, 0], ["Sr", "8j", 0.1607, 0.243, 0.6675], ["Sc", "2c", 0, 0, 0.5], ["Sc", "2d", 0, 0.5, 0.5], ["Sc", "4i", 0.1664, 0, 0.1705], ["Mo", "4i", 0.3331, 0, 0.829], ["O", "4h", 0, 0.2542, 0.5], ["O", "4i", 0.0721, 0, 0.8703], ["O", "4i", 0.1033, 0, 0.4004], ["O", "4i", 0.2409, 0, 0.9312], ["O", "4i", 0.2743, 0, 0.484], ["O", "4i", 0.3978, 0, 0.1746], ["O", "4i", 0.4278, 0, 0.7395], ["O", "8j", 0.1705, 0.2631, 0.1709]], "relaxed_in": "r²SCAN", "starting_structure": "a guess, made by putting other elements into another crystal's structure, and relaxing or resizing it with learned potentials"}, "values": {"electronic_permittivity": 4.41, "refractive_index": 2.1, "principal_refractive_indices": [2.091, 2.098, 2.111], "birefringence": 0.021, "reflectance_below_the_gap": 0.126, "electronic_polarisability_Å3_per_formula_unit": 24.8, "electronic_permittivity_tensor": [[4.37, 0, 0.01], [0, 4.46, 0], [0.01, 0, 4.4]], "born_charges_e": [{"site": "Sr1", "mean": 2.54, "tensor": [[2.66, 0, 0.16], [0, 2.67, 0], [0.11, 0, 2.3]]}, {"site": "Sr2", "mean": 2.52, "tensor": [[2.38, -0.22, -0.01], [-0.17, 2.65, 0], [-0.13, 0.04, 2.54]]}, {"site": "Sc1", "mean": 4.21, "tensor": [[4.3, 0, 0.35], [0, 4.29, 0], [0.04, 0, 4.06]]}, {"site": "Sc2", "mean": 4.71, "tensor": [[4.8, 0, -0.54], [0, 4.53, 0], [0.51, 0, 4.8]]}, {"site": "Sc3", "mean": 4.63, "tensor": [[4.38, 0, -0.34], [0, 4.82, 0], [0.29, 0, 4.7]]}, {"site": "Mo", "mean": 7.82, "tensor": [[7.7, 0, 0.17], [0, 7.85, 0], [-0.35, 0, 7.92]]}, {"site": "O1", "mean": -2.77, "tensor": [[-2.28, 0, 0.02], [0, -3.85, 0], [-0.1, 0, -2.16]]}, {"site": "O2", "mean": -2.71, "tensor": [[-2.45, 0, -0.72], [0, -2.27, 0], [-0.79, 0, -3.41]]}, {"site": "O3", "mean": -2.68, "tensor": [[-3.31, 0, 0.67], [0, -2.3, 0], [0.63, 0, -2.43]]}, {"site": "O4", "mean": -2.74, "tensor": [[-4.37, 0, 1.02], [0, -1.81, 0], [1.08, 0, -2.04]]}, {"site": "O5", "mean": -2.71, "tensor": [[-1.87, 0, -0.91], [0, -1.76, 0], [-0.86, 0, -4.5]]}, {"site": "O6", "mean": -2.76, "tensor": [[-2.01, 0, -0.98], [0, -1.68, 0], [-0.97, 0, -4.59]]}, {"site": "O7", "mean": -2.72, "tensor": [[-4.56, 0, 0.97], [0, -1.6, 0], [0.96, 0, -2.0]]}, {"site": "O8", "mean": -2.71, "tensor": [[-1.6, 0.16, 0.03], [0.09, -4.88, -0.01], [-0.01, 0.1, -1.65]]}]}, "ground_state": {"method": "r²SCAN", "program": "dft", "energy_above_hull_meV_per_atom": 0, "magnetic_order": "none"}, "notes_on_the_results": {"notes": ["Those differ slightly, which adds to the error of any difference between the runs, and can by itself fail a check.", "The field's k-mesh was a little too coarse. So HSE06's response is corrected by two thirds of the change that r²SCAN shows from that mesh to a converged one, since HSE06's electronic permittivity changed by about that share in our tests. Uncorrected, the mean electronic permittivity is 4.36.", "The structure's stability wasn't tested in HSE06. In r²SCAN a vibration at Γ is imaginary, at 49i cm⁻¹."]}, "run_times": {"this_property": ["HSE06 single point (30 atoms, 12 k-points): 14 s on 16 vCPUs (AMD EPYC).", "HSE06 DFPT permittivity and Born charges with their ground state (30 atoms, 12 k-points): 18 min on 16 vCPUs (Intel Xeon).", "r²SCAN DFPT permittivity and Born charges with their ground state (30 atoms, 12 k-points): 2.2 min on 16 vCPUs (Intel Xeon).", "r²SCAN DFPT permittivity and Born charges with their ground state (30 atoms, 48 k-points, further k-points of its own for the field's response): 27 s on 16 vCPUs (AMD EPYC).", "Together these used 5.6 vCPU-hours."]}}